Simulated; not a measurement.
{"property": "hyperfine couplings of a paramagnetic defect, as ESR and ENDOR would see them", "host": "silicon", "formula": "Si", "defect": "an interstitial Fe", "symbol": "Fe_i", "charge": 0, "spin_S": "1", "method": "Every coupling is calculated by DFT, and not measured, in the plane-wave PAW program VASP 6.6.1 (a patched build), with the tensors as in Szász, Hornos, Marsman and Gali (Phys. Rev. B 88, 075202). Each is under its method's name: the screened hybrid HSE06; DD-PBE0, an unscreened hybrid with a share of 1/ε∞ = 0.089 of exact exchange (with ε∞ from HSE06 in our DFT code); the meta-GGA r²SCAN; or the GGA PBEsol. With less exact exchange a trapped carrier tends to spread further. The cell has 216 sites, on r²SCAN's lattice from our DFT code, with the Γ point alone, a cutoff of 400 eV and the PAW files Fe_pv and Si_GW. The starting structure and the spin came from an earlier search over sites, shapes and spins, in r²SCAN and HSE06 in our DFT code. HSE06 relaxed it at that spin, aiming at forces under 0.05 eV/Å. Each method was then made self-consistent at that one structure and spin, from HSE06's orbitals. To show the one k-point's error, which is probably smaller in the hybrids, PBEsol was also run on a 2×2×2 Monkhorst–Pack mesh. The contact term includes VASP's perturbative term for the core's polarisation at Fe, which VASP finds with a GGA's potential in every method. It leaves out the frozen core's polarisation at Si. No zero-field splitting is given, since this method can't give one for spins on heavier atoms or on separate anions. The calculation is scalar-relativistic, with no spin–orbit coupling, and so has no g shift and no orbital term. It has no vibrations either. Nuclear spins, moments and abundances are from EasySpin's table, after Stone (IAEA INDC(NDS)-0658 and 0650).", "lab_check": "For transition-metal guests' own nuclei, the method missed its check against 28 measured couplings: HSE06's median error in a coupling's size was 39%, with 8 within 30%. DD-PBE0's was 39%, r²SCAN's 51% and PBEsol's 48%. Even the 16 d³ and d⁵ ions of V to Fe, which have little orbital moment, were all too small in size in HSE06, by 30 to 57%. The 5 d⁷ and d⁸ ions of Co, Ni and Cu, whose orbital term is left out, were all too large, by 15 to 216%. For nuclei other than transition-metal guests' own, the method passed its check against 73 measured couplings of 45 centres: HSE06's median error in a coupling's size was 7%, with 65 within 30%. DD-PBE0's was 7%, r²SCAN's 10% and PBEsol's 19%. HSE06's median error in 16 measured quadrupole couplings' sizes was 8%, and 58 of 71 centres had the point group of their source's model. Signs weren't checked, and many of the measured values were read from abstracts or from others' tables. Another 8 measured centres have no finished calculation. This centre was among the measured ones, and HSE06's error in size was +2% for the coupling of Fe that it puts at 21.3 MHz.", "known_error": "In tests in HSE06 on a few centres, the largest coupling of the atom with the most spin changed by up to 7% in a cell twice as large (5 centres, in SiC, AlN, Si₃N₄ and HfO₂), by up to 3% with a higher cutoff and finer grids (9 centres), and by under 1% when relaxed further (10). In the first two of those tests, weaker couplings changed by up to 11% and 6%. All of those were at the Γ point. For five more centres in smaller cells of InGaZnO₄, In₂O₃ and ZnO, three of them at a mean-value point, the higher cutoff and finer grids changed none by over 4%. In narrower gaps the spin reaches further, and the errors are larger: for Se⁺ in Si, in PBEsol, 512 sites on a mesh changed the nearest Si's coupling by about 20%, and a weaker one by over a factor of two. Each PAW file was tested on a few small radicals or free ions, against all-electron X2C in PySCF in the same functional, with the coupling's operator by our own code. Each isotope below has VASP's error in a for the worst test with s-like spin, and for the worst with pure p or d spin, whose a comes from polarisation alone, where there was such a test. Those errors are percentages of the all-electron HSE06 value, and a positive one lies on the side away from zero. With p or d spin, much of r²SCAN's and PBEsol's difference from HSE06 in a is this error in the core's treatment, so b and the atoms' spins compare the functionals more fairly. The field gradients weren't tested in that way. Quadrupole couplings of B, Zn, Ga, Ge and In may be somewhat off. Searching 61 defects again, with three times the random moves, found a lower state at 7 of their 183 stable charges (4%).", "definitions": "Couplings are for H = S·A·I, with the state's whole spin S, and include the sign of the isotope's magnetic moment. The isotropic part a is the contact term. The axial part b is half of the dipolar principal value of largest size, so an axial tensor has a + 2b along its axis and a − b across it. At g = 2, 28.0 MHz splits a line by 1 mT. Vzz is the electric field gradient's principal value of largest size, and η is |Vxx − Vyy|/|Vzz|. In the methods other than HSE06, b and Vzz are from the principal values whose axes lie nearest to HSE06's. An atom's spin is the net spin, in electrons, of all the space that is nearer to it than to any other atom, so a vacancy's is shared among its neighbours. The parts by angular momentum are those within its PAW sphere, which misses much of a diffuse orbital and can take in some of a neighbour's. Places are in Å from the defect's middle. They and the axes are in the Cartesian frame of the primitive cell below. A small v is a vacancy.", "notes": ["Spin lies in the d shell of Fe. Except in high-spin d⁵ and octahedral d³, the missing orbital term can change its couplings by up to a factor of three, or even their sign."], "structure_in_HSE06": {"in_words": "One Fe lies between the sites, with 10 Si at 2.39 to 2.74 Å.", "atoms_as_element_x_y_z_spin": ["Fe 0.00 0.00 0.00 2.32", "Si 1.38 1.39 -1.38 0.02", "Si 1.38 -1.38 1.39 0.02", "Si -1.39 -1.38 -1.38 0.02", "Si -1.39 1.38 1.38 0.02", "Si 2.73 0.00 0.00 -0.04", "Si -0.01 0.00 -2.73 -0.04", "Si -0.01 2.73 0.00 -0.04", "Si 0.00 -2.73 0.00 -0.04", "Si -0.01 0.00 2.74 -0.04", "Si -2.74 0.00 0.00 -0.04"]}, "spin_on_all_atoms_by_element": {"HSE06": {"Fe": 2.32, "Si": -0.31}, "DD-PBE0": {"Fe": 2.06, "Si": -0.06}, "r²SCAN": {"Fe": 2.11, "Si": -0.11}, "PBEsol": {"Fe": 1.86, "Si": 0.14}, "PBEsol on the mesh": {"Fe": 1.83, "Si": 0.17}}, "isotopes": {"⁵⁷Fe": {"I": "1/2", "γ/2π_MHz/T": 1.379, "natural_abundance_percent": 2.119, "tests_on_radicals": {"with pure d spin": {"all_electron_a_in_HSE06_MHz": -40.0, "VASP's_error_percent": {"HSE06": -3, "r²SCAN": 23, "PBEsol": 2}}}}, "²⁹Si": {"I": "1/2", "γ/2π_MHz/T": -8.465, "natural_abundance_percent": 4.6832, "tests_on_radicals": {"with s-like spin": {"all_electron_a_in_HSE06_MHz": -416, "VASP's_error_percent": {"HSE06": 1, "r²SCAN": -5, "PBEsol": 2}}, "with pure p spin": {"all_electron_a_in_HSE06_MHz": -145, "VASP's_error_percent": {"HSE06": 3, "r²SCAN": -15, "PBEsol": 8}}, "VASP's_error_in_b_in_HSE06_percent": -1}}}, "about_the_shells": "No symmetry was imposed on the runs. The approximate point group has those of the crystal's operations that keep the nearby atoms within 0.07 Å (0.2 Å in a flexible network, if its bonds match), and the main spins and their couplings within 15%, in HSE06 or on a mesh if one was run. Spins and tensors are averaged over it, since the supercell and its k-point often have less symmetry than the defect. Where they split like nuclei by more than that, the group found is too low. A shell is the nuclei of one element that lie about as far from the defect's middle and whose principal values match within about 5% of the largest, by symmetry or by chance. Its values are their mean, and its place, neighbours and axis are those of one of them. Only the defect's own atoms, those with the most spin and the most strongly coupled are given, and none that lies nearly as close to the defect's image in the next cell. The values are for one frozen structure, whose spin can be gathered on fewer atoms than ESR finds. A real centre that hops or tunnels between like distortions shows their average, and one on another of the host's sites may differ.", "approximate_point_group": "Td", "shells": [{"nucleus": "⁵⁷Fe", "count": 1, "role": "the defect's own and the one with the most spin in HSE06", "place_Å": "0.00 0.00 0.00", "neighbours": "10 Si at 2.39 to 2.74 Å", "spin_on_each_atom": {"HSE06": 2.316, "DD-PBE0": 2.061, "r²SCAN": 2.107, "PBEsol": 1.862, "PBEsol on the mesh": 1.831}, "spin_in_its_sphere_in_HSE06": {"s": 0.011, "p": 0.009, "d": 2.303}, "isotropic_a_MHz": {"HSE06": -21.3, "DD-PBE0": -16.9, "r²SCAN": -13.3, "PBEsol": -14.6, "PBEsol on the mesh": -14.0}, "core's_part_of_a_in_HSE06_MHz": -37.9, "axial_b_MHz": {"HSE06": 0.0, "DD-PBE0": 0.0, "r²SCAN": 0.0, "PBEsol": 0.0, "PBEsol on the mesh": 0.0}, "principal_values_in_HSE06_MHz": [-21.3, -21.3, -21.3]}, {"nucleus": "²⁹Si", "count": 6, "place_Å": "-2.74 0.00 0.00", "from_the_nearest_atom_with_the_most_spin_Å": 2.74, "neighbours": "4 Si at 2.35 to 2.38 Å and 1 Fe at 2.74 Å", "spin_on_each_atom": {"HSE06": -0.041, "DD-PBE0": -0.025, "r²SCAN": -0.03, "PBEsol": -0.011, "PBEsol on the mesh": -0.011}, "spin_in_its_sphere_in_HSE06": {"s": 0.001, "p": -0.013, "d": 0.001}, "isotropic_a_MHz": {"HSE06": -6.16, "DD-PBE0": -6.42, "r²SCAN": -4.11, "PBEsol": -6.29, "PBEsol on the mesh": -7.49}, "axial_b_MHz": {"HSE06": 1.23, "DD-PBE0": 0.86, "r²SCAN": 1.03, "PBEsol": 0.73, "PBEsol on the mesh": 0.71}, "principal_values_in_HSE06_MHz": [-7.67, -7.11, -3.7], "axis_of_b_in_HSE06": "0.00 0.71 0.71"}, {"nucleus": "²⁹Si", "count": 4, "place_Å": "-1.39 -1.38 -1.38", "from_the_nearest_atom_with_the_most_spin_Å": 2.4, "neighbours": "4 Si at 2.34 to 2.38 Å and 1 Fe at 2.40 Å", "spin_on_each_atom": {"HSE06": 0.016, "DD-PBE0": 0.034, "r²SCAN": 0.038, "PBEsol": 0.046, "PBEsol on the mesh": 0.041}, "spin_in_its_sphere_in_HSE06": {"p": 0.017, "d": -0.006}, "isotropic_a_MHz": {"HSE06": 2.34, "DD-PBE0": 3.29, "r²SCAN": -3.41, "PBEsol": 3.7, "PBEsol on the mesh": 2.75}, "axial_b_MHz": {"HSE06": 2.11, "DD-PBE0": 2.05, "r²SCAN": 2.39, "PBEsol": 2.2, "PBEsol on the mesh": 2.0}, "principal_values_in_HSE06_MHz": [6.57, 0.23, 0.23], "axis_of_b_in_HSE06": "0.58 0.58 0.58"}, {"nucleus": "²⁹Si", "count": 4, "place_Å": "-2.74 -2.74 -2.74", "from_the_nearest_atom_with_the_most_spin_Å": 4.74, "neighbours": "4 Si at 2.34 to 2.36 Å", "spin_on_each_atom": {"HSE06": 0.001, "DD-PBE0": 0.001, "r²SCAN": 0.001, "PBEsol": 0.003, "PBEsol on the mesh": 0.002}, "spin_in_its_sphere_in_HSE06": {"s": -0.001, "p": 0.002}, "isotropic_a_MHz": {"HSE06": 5.55, "DD-PBE0": 4.6, "r²SCAN": 4.69, "PBEsol": 4.0, "PBEsol on the mesh": 3.28}, "axial_b_MHz": {"HSE06": -0.46, "DD-PBE0": -0.38, "r²SCAN": -0.38, "PBEsol": -0.42, "PBEsol on the mesh": -0.27}, "principal_values_in_HSE06_MHz": [6.01, 6.01, 4.62], "axis_of_b_in_HSE06": "0.58 0.58 0.58"}, {"nucleus": "²⁹Si", "count": 12, "place_Å": "-4.08 -1.36 1.36", "from_the_nearest_atom_with_the_most_spin_Å": 4.52, "neighbours": "4 Si at 2.35 to 2.36 Å", "spin_on_each_atom": {"HSE06": 0.0, "DD-PBE0": 0.003, "r²SCAN": 0.003, "PBEsol": 0.004, "PBEsol on the mesh": 0.005}, "spin_in_its_sphere_in_HSE06": {"p": 0.002, "d": -0.001}, "isotropic_a_MHz": {"HSE06": -1.63, "DD-PBE0": -2.54, "r²SCAN": -2.86, "PBEsol": -2.5, "PBEsol on the mesh": -4.18}, "axial_b_MHz": {"HSE06": -0.36, "DD-PBE0": -0.46, "r²SCAN": -0.47, "PBEsol": -0.58, "PBEsol on the mesh": -0.51}, "principal_values_in_HSE06_MHz": [-2.35, -1.35, -1.2], "axis_of_b_in_HSE06": "0.68 0.52 -0.52"}, {"nucleus": "²⁹Si", "count": 24, "place_Å": "-0.01 5.44 -2.72", "from_the_nearest_atom_with_the_most_spin_Å": 6.09, "neighbours": "4 Si at 2.36 Å", "spin_on_each_atom": {"HSE06": -0.002, "DD-PBE0": -0.001, "r²SCAN": -0.002, "PBEsol": 0.0, "PBEsol on the mesh": 0.0}, "isotropic_a_MHz": {"HSE06": 1.06, "DD-PBE0": 0.61, "r²SCAN": 0.74, "PBEsol": 0.35, "PBEsol on the mesh": -0.23}, "axial_b_MHz": {"HSE06": -0.17, "DD-PBE0": -0.2, "r²SCAN": -0.21, "PBEsol": -0.27, "PBEsol on the mesh": -0.17}, "principal_values_in_HSE06_MHz": [1.35, 1.11, 0.72], "axis_of_b_in_HSE06": "-0.13 0.82 -0.56"}, {"nucleus": "²⁹Si", "count": 12, "place_Å": "-1.36 4.09 4.09", "from_the_nearest_atom_with_the_most_spin_Å": 5.94, "neighbours": "4 Si at 2.36 Å", "spin_on_each_atom": {"HSE06": 0.0, "DD-PBE0": 0.001, "r²SCAN": 0.001, "PBEsol": 0.002, "PBEsol on the mesh": 0.001}, "isotropic_a_MHz": {"HSE06": 1.25, "DD-PBE0": 0.83, "r²SCAN": 0.8, "PBEsol": 0.91, "PBEsol on the mesh": 0.51}, "axial_b_MHz": {"HSE06": -0.08, "DD-PBE0": -0.12, "r²SCAN": -0.12, "PBEsol": -0.18, "PBEsol on the mesh": -0.16}, "principal_values_in_HSE06_MHz": [1.35, 1.3, 1.1], "axis_of_b_in_HSE06": "0.38 0.65 0.65"}, {"nucleus": "²⁹Si", "count": 4, "place_Å": "-2.73 -2.72 2.73", "from_the_nearest_atom_with_the_most_spin_Å": 4.72, "neighbours": "4 Si at 2.35 to 2.36 Å", "spin_on_each_atom": {"HSE06": -0.005, "DD-PBE0": -0.005, "r²SCAN": -0.005, "PBEsol": -0.005, "PBEsol on the mesh": -0.004}, "spin_in_its_sphere_in_HSE06": {"p": -0.001}, "isotropic_a_MHz": {"HSE06": 0.94, "DD-PBE0": 0.94, "r²SCAN": 1.4, "PBEsol": 1.08, "PBEsol on the mesh": 0.99}, "axial_b_MHz": {"HSE06": -0.22, "DD-PBE0": -0.2, "r²SCAN": -0.23, "PBEsol": -0.18, "PBEsol on the mesh": -0.18}, "principal_values_in_HSE06_MHz": [1.16, 1.16, 0.5], "axis_of_b_in_HSE06": "0.58 0.58 -0.58"}], "agreement_between_methods": {"about": "Each is against HSE06. The overlap is 1 − Σ|s − s′|/Σ(|s| + |s′|) over all atoms, and is 1 where their spins are the same. The counts and the mean are over the shells above that have a principal value of 5 MHz or more in HSE06, and the mean is of the changes' sizes, in the principal value whose axis lies nearest to that of HSE06's largest.", "DD-PBE0": {"overlap_of_the_atoms'_spins": 0.9, "shells_with_the_same_sign_of_a": "4 of 4", "same_strongest_shell": true, "mean_change_in_the_largest_principal_value_percent": 13}, "r²SCAN": {"overlap_of_the_atoms'_spins": 0.92, "shells_with_the_same_sign_of_a": "3 of 4", "same_strongest_shell": true, "mean_change_in_the_largest_principal_value_percent": 40}, "PBEsol": {"overlap_of_the_atoms'_spins": 0.82, "shells_with_the_same_sign_of_a": "4 of 4", "same_strongest_shell": true, "mean_change_in_the_largest_principal_value_percent": 22}}, "host_crystal": {"space_group": "Fd-3m", "primitive_cell_Å": ["0.0000 2.7221 -2.7221", "-2.7221 -2.7221 0.0000", "0.0000 2.7221 2.7221"], "supercell_matrix": [[-3, -6, -3], [-3, 0, 3], [-3, 0, -3]], "nearest_image_Å": 16.3}, "run_times": ["a rough start in PBEsol or PBEsol+U, an HSE06 relaxation, and the couplings in HSE06 and then in the three other methods, and in PBEsol on a mesh, in VASP (217 atoms): 11,101 s on 32 vCPUs (AMD EPYC)."]}